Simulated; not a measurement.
{"what": "The least recoil energy that knocks OH off a surface, as in sputtering and in the ion step of plasma atomic layer etching", "surface": "hydroxylated monoclinic ZrO₂(-111), with 4.5 bridging OH per nm²", "kick": "It's given to the group OH, led by its O, along the outward normal. All its atoms get the same velocity, whereas a real collision usually hits one. Of a recoil of the O alone, only 94% would be the motion of the group as a whole, so its threshold could be quite different.", "series": "Other records change the material, its ending, the modifier, its coverage, the kicked atoms or the angle.", "method": "Born–Oppenheimer molecular dynamics in plane-wave PAW DFT, with r²SCAN in VASP, a cutoff of 400 eV and no dipole correction. It has Γ alone, Gaussian smearing of 0.08 eV, whose free energy it follows, and the PAW files H, O and Zr_sv.", "search": "The kicked atoms are given one common velocity, and the rest start still, at 0 K. Velocity Verlet moves them on VASP's forces, with no thermostat and a time step that keeps each move under about 0.1 Å. As bonds stretch, the electrons are solved again from spin-polarised starts, and a lower state is taken. A trial near the threshold then goes back to about where that state became the lower. The energy that it still gains is added to the outward motion of the kicked atoms and their ligands. A trial ends once the leading atom has turned back, or has come clear, with whatever it carries, by 2.5 Å more than the covalent radii's sum and at least 4 Å, or by 0.8 Å less once it's over the whole slab and pulled by under 0.2 eV/Å. One that does neither in 1.6 ps or 700 steps, or that nears the slab's next image, counts as not leaving. One that is clear counts as leaving if it has energy to spare. That is its kinetic energy along the normal, less the binding that remains and the numerical drift of the total energy, of which a hot molecule, or one with atoms that weren't kicked, is charged only its rise's share. The binding comes from the slab and the fragment calculated apart, each neutral and as it stands. Kicks are tried until one that takes it off and one that doesn't lie within 6%. That assumes that a stronger kick never does less, which can fail where the atom runs into others or can take them with it. Where that seemed likely, a weaker kick was tried too.", "limits": "This is one site and one direction, and counts only the first flight. What leaves is taken to be neutral, and the electrons stay in their lowest state that was found. Their total spin is free to change, which a real flight may be too quick for, and would then cost more. There are no vibrations, which would spread the threshold, and no spin–orbit coupling, which would lower it for a heavy open-shell atom. It isn't the ion energy at which sputtering begins, since an ion passes on only part of its energy, and that has to be turned outwards.", "check_against_measurements": "Three thresholds in r²SCAN were checked against electron-beam damage. A threshold's largest part is the energy to free an atom, which was checked by 24 elements' cohesive energies, without zero-point or spin–orbit terms. In r²SCAN those are a mean of 0.36 eV (6%) off, and the differences between elements 0.51 eV (25%), of which 94% have the right sign. The three thresholds meet the marks that were set beforehand, and those differences miss theirs, of 20%. Neither check has a surface of this sort, so it's unchecked.", "slab": "Zr₃₆H₁₂O₇₈, over 133 Å². The slab was cut from the bulk crystal, with 3 trilayers, of which the lowest is held. Water was split on it, at places that were sought with the learned potential PET-MAD and ranked in r²SCAN+rVV10. Its back has the same ending, which is held too. Every OH bridges two Zr, whereas half of those on the like face of HfO₂ are terminal, so the two differ in their sites as well as their cation. Its lattice is r²SCAN+rVV10's, from our DFT code. Its free atoms were relaxed in r²SCAN in VASP, to a largest force of 0.03 eV/Å.", "threshold_in_r²SCAN": {"eV": 6.41, "between_eV": [6.251, 6.595], "found": "where the spare energy vanishes, by interpolation", "the_O_leaves_just_above_it_as": "OH", "ratio_to_the_frozen_removal_energy": 1.14}, "doubts": ["Some of these results are doubtful; see the notes after them."], "the_kicked_atoms": {"about": "In r²SCAN, before the kick. Bonds are judged by distance, up to 1.25 times the covalent radii's sum, but none is counted between a compound's cations, and only one for an H on a non-metal. Bader's charges scatter by about 0.1 e between like atoms.", "kicked_mass_Da": 17.0, "depth_of_the_O_under_the_highest_atom_Å": 0.39, "bonds_to_the_rest_Å": {"O–Zr": [2.19, 2.36]}, "bonds_within_the_group_Å": {"O–H": [0.97]}, "Bader_charges_e": {"the_kicked_O": -1.3, "the_whole_group": -0.7, "mean_of_the_atoms_that_hold_it": {"Zr": 2.67}}, "the_slab's_gap_on_these_k_points_eV": 4.43}, "frozen_removal_energy": {"about": "The energy to take the kicked atoms far away with every atom frozen, theirs and the slab's, as single points on the r²SCAN structure. The slab and the free atoms are each neutral, and each the lowest that a few starting spins led to. The other methods start from r²SCAN's electronic states, and only rVV10 has long-range dispersion. Nothing relaxes, so it's more than a desorption energy.", "eV": {"r²SCAN": 5.62, "r²SCAN+rVV10": 5.74, "PBEsol": 5.89, "RPBE": 5.1, "HSE06": 5.5}, "the_methods": "agree that it costs energy", "spread_eV": 0.79, "spread_%_of_r²SCAN's": 14.0, "moments_in_r²SCAN_μB": {"free OH": 1, "the slab that is left": 1.0}}, "trials_in_r²SCAN": [{"kick_eV": 6.251, "outcome": "OH comes clear, but would fall back", "after_fs": 61, "steps_calculated": 44, "highest_rise_of_the_group's_centre_Å": 3.34, "kinetic_energy_along_the_normal_eV": 1.22, "binding_that_remains_eV": 1.28, "spare_eV": -0.14, "drift_of_the_total_energy_%_of_the_kick": 1.5}, {"kick_eV": 6.595, "outcome": "OH leaves", "after_fs": 57, "steps_calculated": 42, "highest_rise_of_the_group's_centre_Å": 3.35, "kinetic_energy_along_the_normal_eV": 1.55, "binding_that_remains_eV": 1.28, "spare_eV": 0.17, "drift_of_the_total_energy_%_of_the_kick": 1.5}, {"kick_eV": 7.004, "outcome": "OH leaves", "after_fs": 55, "steps_calculated": 43, "highest_rise_of_the_group's_centre_Å": 3.41, "kinetic_energy_along_the_normal_eV": 1.95, "binding_that_remains_eV": 1.31, "spare_eV": 0.54, "gained_by_changes_of_spin_state_eV": 0.03, "drift_of_the_total_energy_%_of_the_kick": 1.4}, {"kick_eV": 8.175, "outcome": "OH leaves", "after_fs": 47, "steps_calculated": 39, "highest_rise_of_the_group's_centre_Å": 3.44, "kinetic_energy_along_the_normal_eV": 3.02, "binding_that_remains_eV": 1.26, "spare_eV": 1.66, "drift_of_the_total_energy_%_of_the_kick": 1.2}], "the_slowest_flight_that_left": {"about": "In r²SCAN, after the kick of 6.595 eV. The rise, the kinetic energy and the pull are along the normal, for the centre of mass of the kicked atoms with any ligands that hung on them, less any that have broken away. Their moment is that within the PAW spheres, which hold only part of it.", "columns": ["fs", "rise_Å", "kinetic_energy_eV", "the_cell's_potential_energy_eV", "pull_back_eV_per_Å", "moment_μB"], "rows": [[6.37, 0.54, 5.72, 0.89, 2.53, 0.0], [13.41, 1.07, 4.35, 2.19, 2.41, 0.0], [20.04, 1.5, 3.39, 3.02, 1.86, 0.0], [28.89, 2.02, 2.57, 3.76, 1.29, 0.0], [39.39, 2.55, 2.02, 4.23, 0.83, 0.0], [49.89, 3.03, 1.7, 4.47, 0.54, 0.0]], "hardest_pull_eV_per_Å": 2.64, "at_a_rise_of_Å": 0.89, "as_OH_comes_clear": {"angle_from_the_normal_deg": 11, "kinetic_energy_of_its_sideways_motion_eV": 0.06, "kinetic_energy_of_its_rotation_and_vibration_eV": 0.01, "kinetic_energy_of_the_slab_eV": 0.45, "largest_move_of_an_atom_of_the_slab_Å": 0.9}}, "tests_of_the_method": {"The frozen removal energy in r²SCAN on a shifted 2×2 mesh": {"eV": 5.63, "difference_eV": 0.0, "difference_%": 0.1}}, "structure": {"about": "In Å, with atoms counted from 0.", "cell": [[11.97, 0.0, 0.0], [-4.981, 11.115, 0.0], [0.0, 0.0, 24.4]], "symbols": ["H", "H", "H", "H", "H", "H", "O", "O", "O", "O", "O", "O", "O", "O", "O", "O", "O", "O", "O", "O", "O", "Zr", "Zr", "Zr", "Zr", "Zr", "Zr", "Zr", "Zr", "Zr", "O", "O", "O", "Zr", "Zr", "Zr", "O", "O", "O", "O", "O", "O", "O", "O", "O", "O", "O", "O", "O", "O", "O", "O", "O", "O", "Zr", "Zr", "Zr", "O", "O", "O", "Zr", "Zr", "Zr", "Zr", "Zr", "Zr", "O", "O", "O", "Zr", "Zr", "Zr", "O", "O", "O", "O", "O", "O", "O", "O", "O", "O", "O", "O", "O", "O", "O", "O", "O", "O", "Zr", "Zr", "Zr", "O", "O", "O", "Zr", "Zr", "Zr", "Zr", "Zr", "Zr", "Zr", "Zr", "Zr", "O", "O", "O", "O", "O", "O", "O", "O", "O", "O", "O", "O", "O", "O", "O", "H", "H", "H", "H", "H", "H"], "positions": [[0.808, 9.414, 2.0], [6.455, 5.707, 2.001], [0.136, 2.003, 2.001], [1.79, 6.416, 2.131], [7.439, 2.71, 2.131], [-3.862, 10.115, 2.135], [-0.314, 2.757, 2.399], [6.005, 6.461, 2.4], [0.357, 10.167, 2.4], [2.297, 7.037, 2.664], [7.946, 3.331, 2.665], [-3.355, 10.739, 2.665], [5.014, 4.129, 3.315], [10.665, 0.424, 3.316], [-0.636, 7.834, 3.316], [2.496, 4.404, 3.561], [-3.154, 8.109, 3.562], [8.146, 0.699, 3.563], [4.15, 0.677, 3.63], [4.819, 8.087, 3.63], [-1.501, 4.382, 3.631], [-1.617, 9.764, 3.648], [9.684, 2.355, 3.648], [4.033, 6.059, 3.648], [3.741, 2.632, 4.046], [-1.91, 6.337, 4.046], [4.411, 10.042, 4.046], [0.575, 3.813, 4.1], [6.226, 0.108, 4.101], [6.894, 7.518, 4.101], [1.75, 2.014, 4.175], [8.07, 5.719, 4.178], [2.42, 9.424, 4.178], [6.821, 4.106, 4.405], [0.501, 0.4, 4.405], [1.17, 7.811, 4.405], [0.24, 5.845, 4.743], [6.559, 9.55, 4.743], [5.89, 2.14, 4.743], [-0.659, 2.231, 5.026], [5.661, 5.936, 5.027], [0.01, 9.641, 5.027], [-2.731, 10.48, 5.24], [8.57, 3.07, 5.241], [2.919, 6.775, 5.241], [4.465, 10.419, 5.997], [-1.855, 6.714, 5.997], [3.795, 3.009, 5.997], [7.355, 7.607, 6.33], [6.686, 0.197, 6.331], [1.035, 3.902, 6.33], [0.244, 0.317, 6.552], [0.914, 7.727, 6.552], [6.564, 4.022, 6.552], [6.232, 9.444, 6.855], [5.562, 2.034, 6.855], [-0.088, 5.739, 6.855], [-1.403, 4.168, 7.028], [4.916, 7.873, 7.028], [4.247, 0.463, 7.028], [6.038, 6.047, 7.185], [0.388, 9.752, 7.185], [-0.282, 2.342, 7.185], [-2.682, 10.965, 7.275], [8.619, 3.555, 7.274], [2.968, 7.26, 7.275], [-1.559, 9.136, 7.429], [9.742, 1.726, 7.429], [4.092, 5.431, 7.429], [8.426, 0.157, 7.603], [2.776, 3.862, 7.603], [-2.874, 7.567, 7.602], [1.774, 1.873, 7.906], [2.444, 9.283, 7.906], [8.094, 5.578, 7.906], [-3.998, 9.406, 8.131], [7.303, 1.996, 8.131], [1.652, 5.701, 8.131], [5.214, 10.293, 8.46], [4.544, 2.883, 8.46], [-1.106, 6.588, 8.46], [-0.231, 2.83, 9.221], [6.089, 6.534, 9.221], [0.439, 10.239, 9.221], [-2.307, 11.07, 9.421], [8.994, 3.661, 9.421], [3.344, 7.366, 9.421], [-3.204, 7.459, 9.711], [8.097, 0.049, 9.711], [2.446, 3.754, 9.711], [1.526, 1.781, 10.051], [2.195, 9.191, 10.051], [7.846, 5.486, 10.051], [0.27, 0.177, 10.303], [6.59, 3.882, 10.302], [0.94, 7.587, 10.302], [7.767, 2.085, 10.36], [-3.534, 9.495, 10.36], [2.117, 5.789, 10.36], [5.272, 10.668, 10.407], [4.602, 3.258, 10.407], [-1.048, 6.963, 10.407], [-1.35, 3.539, 10.822], [4.97, 7.244, 10.822], [-0.681, 10.949, 10.822], [4.187, 5.218, 10.828], [9.838, 1.513, 10.828], [-1.463, 8.922, 10.828], [6.513, 8.902, 10.905], [5.844, 1.492, 10.905], [0.193, 5.197, 10.906], [3.324, 1.764, 11.148], [3.994, 9.174, 11.148], [-2.326, 5.468, 11.148], [1.067, 9.977, 11.793], [6.717, 6.272, 11.793], [0.397, 2.567, 11.793], [-2.646, 10.549, 12.066], [8.654, 3.14, 12.066], [3.004, 6.845, 12.067], [1.577, 10.601, 12.327], [7.227, 6.896, 12.327], [0.907, 3.192, 12.327], [2.548, 7.601, 12.46], [8.198, 3.897, 12.46], [1.878, 0.191, 12.46]], "held_atoms": [0, 1, 2, 3, 4, 5, 6, 7, 8, 9, 10, 11, 12, 13, 14, 15, 16, 17, 18, 19, 20, 21, 22, 23, 24, 25, 26, 27, 28, 29, 30, 31, 32, 33, 34, 35, 36, 37, 38, 39, 40, 41, 42, 43, 44], "kicked_atoms": [117, 125], "direction_of_the_kick": [0, 0, 1], "moves_of_over_0.2_Å_by_the_end_of_the_trial_at_6.595_eV": {"O 107": [-0.25, 0.17, 0.43], "O 117": [0.24, -0.25, 3.37], "H 120": [-0.14, -0.56, 0.35], "H 121": [-0.03, -0.15, 0.15], "H 122": [-0.31, -0.77, 0.34], "H 125": [0.29, -0.13, 3.05]}}, "notes_on_the_results": {"doubts": ["At 6.595 eV, OH came clear with no moment, though it has an odd number of electrons when neutral. So it's probably an ion there, and the binding that remains, 1.28 eV (19% of the kick), includes the cost of making it neutral. As an ion, it may leave after a weaker kick."]}, "run_times": ["r²SCAN relaxation in VASP (126 atoms): 1,165 s on 32 vCPUs (AMD EPYC).", "single point in VASP (r²SCAN), 8 runs (124 to 126 atoms): 153 to 2,096 s each on 32 vCPUs (AMD EPYC, Intel Xeon).", "single points of a free atom or molecule in VASP, in several spin states (r²SCAN), 5 runs (2 atoms): 40 to 81 s each on 16 vCPUs (AMD EPYC, Intel Xeon).", "a leg of a r²SCAN trajectory in VASP, 8 runs (126 atoms): 573 to 5,332 s each on 32 vCPUs (AMD EPYC, Intel Xeon).", "single points in VASP (r²SCAN, r²SCAN+rVV10, PBEsol, RPBE), 2 runs (124 to 126 atoms): 347 to 549 s each on 32 vCPUs (AMD EPYC).", "single points of a free atom or molecule in VASP, in several spin states (r²SCAN, r²SCAN+rVV10, PBEsol, RPBE) (2 atoms): 88 s on 16 vCPUs (AMD EPYC).", "r²SCAN single point in VASP, with Bader's charges by critic2 (126 atoms): 191 s on 32 vCPUs (AMD EPYC).", "single points in VASP (r²SCAN, HSE06), 2 runs (124 to 126 atoms): 1,180 to 2,930 s each on 32 vCPUs (AMD EPYC).", "single points of a free atom or molecule in VASP, in several spin states (r²SCAN, HSE06) (2 atoms): 75 s on 16 vCPUs (AMD EPYC)."]}